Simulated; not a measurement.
{"formula": "CaAl4S7", "space_group": "Pmn2_1", "property": "Bader charges", "method": {"name": "r²SCAN, with Bader's analysis of the density", "program": "our DFT code", "known_error": "In our tests on over 100 crystals, our DFT code's and VASP's mean charges of an element differed by 0.01 e in the median, and by about 0.3 e at most, in perchlorates, where our DFT code's match a calculation with all the electrons."}, "notes": ["Sites are numbered by element in the order of the structure's list, and are given only where an element's atoms differ by 0.05 e or more.", "A Bader charge is not an oxidation state: in a salt it's usually smaller, and in an alloy it also counts how the atoms share the space.", "Our own script averages the atoms' charges, and gives any maximum of the density on a bond between two like atoms of a non-metal or metalloid to those atoms.", "The remaining notes are on the crystal's structure and ground state.", "The gap in r²SCAN is typically 20 to 30% too narrow, by our tests."], "structure": {"cell": {"a": 15.14, "b": 6.279, "c": 5.874}, "sites": [["Ca", "2a", 0, 0.0213, 0], ["Al", "4b", 0.1206, 0.659, 0.4579], ["Al", "4b", 0.2449, 0.179, 0.4716], ["S", "2a", 0, 0.8483, 0.5537], ["S", "4b", 0.1178, 0.3222, 0.5707], ["S", "4b", 0.1234, 0.6956, 0.0761], ["S", "4b", 0.2466, 0.8288, 0.5811]], "relaxed_in": "r²SCAN", "starting_structure": "a calculated one from the Alexandria database"}, "values": {"mean_charges_e": {"Ca": 1.63, "Al": 2.35, "S": -1.58}, "charges_of_unlike_sites_e": {"S1": -1.56, "S2": -1.56, "S3": -1.56, "S4": -1.62}, "mean_basin_volumes_Å3": {"Ca": 17.6, "Al": 5.1, "S": 34.1}}, "ground_state": {"method": "r²SCAN", "program": "our DFT code", "energy_above_hull_meV_per_atom": 67, "magnetic_order": "none"}, "notes_on_the_results": {"notes": ["The remaining notes are on the crystal's structure and ground state.", "Another structure of this formula, one built by analogy with a form of BaAl₄S₇, in space group Pmn2_1 too but with its atoms arranged differently, lies 15 meV per atom below the crystal."]}, "run_times": {"this_property": ["Our DFT code, r²SCAN single point with Bader charges (24 atoms, 80 k-points): 16 s on 16 vCPUs (Intel Xeon)."]}}